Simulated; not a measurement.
{"title": "Selective deposition: binding and first reactions of thiophene on amorphous SiO₂ with 4.1 OH per nm²", "series": [{"series": "Selective deposition: thiophene on each surface", "what_changes": "the surface"}, {"series": "Selective deposition: each inhibitor on amorphous SiO₂ with 4.1 OH per nm²", "what_changes": "the inhibitor"}], "method": {"slab": "The slab was cut from a glass that the learned potential PET-MAD-S 1.6 quenched from the melt, and that r²SCAN+rVV10 relaxed to zero stress. Its lower part is held, and the cut bonds there are capped with H or OH. That potential chose which silanols to condense, and annealed the top, and r²SCAN+rVV10 then chose among several forms. For this record DFT relaxed all but the 34 held atoms of the slab's 101 (Si₂₉H₁₂O₆₀), in a periodic cell of 12.05 by 12.04 Å at 91° (1.45 nm²) that is 30 Å high.", "dft": "Plane-wave PAW DFT, with a cutoff of 540 eV (around which the plane waves fade out), the Γ point alone, Gaussian smearing of 0.01 eV and a dipole correction. Each gas is one molecule in a box, at the same cutoff. Structures were converged on r²SCAN+rVV10's own forces, to 0.03 eV/Å unless a doubt says otherwise, by our optimiser, in which a learned potential only chooses the next point. Each energy is then a single point with a search for lower electronic states, magnetic ones included. The values in HSE06-D3(BJ), optB88-vdW, rev-vdW-DF2 and ωB97M-V are such single points on r²SCAN+rVV10's structures, and not those methods' own minima or saddles.", "search_for_poses": "Poses of the whole molecule were proposed by the learned potential PET-MAD-S 1.6.0 and another learned potential, from 240 starts and by brief heating. DFT relaxed 6 of the lowest. The bound state is the lowest that stayed whole, of those and of the reactions' own starts, and a lower one may exist.", "search_for_reactions": "None of the sorts of reaction that we search suits this molecule and face, so only its binding was calculated. That doesn't show that it can't react.", "states": "All of these are r²SCAN+rVV10's, unless a key names another method. An atom's number is its place in the cell, and a bonded neighbour is any atom within about 1.3 times the sum of the covalent radii, which at a saddle can be a mere contact. An imaginary wavenumber is from DFT's curvature along a direction that the optimiser's model gave, so its size is a lower limit. A slab's gap and edges are those of the whole thin slab at its k-points, surface states and underside included, so they aren't the material's own. Where a molecule has no bound empty level, its LUMO is a state of its box. The dipole is the whole cell's, and is positive where its positive end is on top. Positions are those of the molecule and the atoms that hold it, with the vacuum along +z."}, "known_errors": ["This method's transition states missed our check against measurements: r²SCAN+rVV10 put 18 of 19, mostly of small molecules on silicon and metals, lower against the gas than experiments do, and was off by 0.38 eV on average (76% of their mean size, or 3.7 decades in a rate at 250 °C), and rev-vdW-DF2 by 0.30 eV (59%). A second check judged r²SCAN+rVV10's mean errors by pass marks that we fixed beforehand. Its measurements are mostly of small molecules, and its desorptions mostly of weakly bound ones, near 200 K. The 55 free-energy barriers to desorption from metals were 22% off, mostly too high, which passes, but is no better than guessing one value for all (rev-vdW-DF2 was 30% off, mostly too low, and misses). Without Au and Ag r²SCAN+rVV10's error is 32%, which would miss. The 31 on bare oxides and graphite were 18% off, which passes (rev-vdW-DF2 was 29% off, and misses). The 20 prefactors of desorption were 1.5 decades off, mostly too high, which only just passes, but is no better than guessing one value for all. The 16 free-energy barriers to a first reaction on metals were 26% off, mostly too low, which misses (rev-vdW-DF2 was 26% off, mostly too low, and misses). The 14 free-energy barriers to a layer's decomposition on metals were 51% off, mostly too high, which misses, and is no better than guessing one value for all (rev-vdW-DF2 was 50% off, and misses). The worst was four times too high, in a perfect layer that left its fragments no free site, and 3 more layers gave no value. The 10 chances that a precursor reacts at a collision were 4.2 decades off, too high in 8, which misses, and is no better than guessing one value for all (rev-vdW-DF2 was 4.0 decades off, too high in 8, and misses). About half of those references are our estimates from the dose that saturates a face, whereas the calculation is for its best site. The 12 chances that H₂ or CH₄ reacts at a collision with a metal were 1.6 decades off, too high in 12, which passes (rev-vdW-DF2 was 1.0 decades off, too high in 10, and passes). The 43 full layers' densities were 27% off, which misses. On metals the outcome was right for 42 of 43 molecules that react on heating, and 18 of 27 that leave whole, which misses. Another 5 of its slowest cases hadn't ended. No rate was checked for a precursor of Mo, Ru or Hf, on a native oxide, or for any precursor on a layer.", "In r²SCAN+rVV10, 39 bound states moved by 0.02 eV on average (1% of the binding), and by 0.2 eV at most. The tops of 34 fastest reactions moved by 0.11 eV (11% of the barrier): four were lower by 0.1 to 0.5 eV, and three were higher, the worst by 0.8 and 1.2 eV. Once a slower reaction's top fell by 0.5 eV, which made it the fastest. Both searches share their potentials and their rules for sites, so they can miss the same path.", "Outside the rates, energies are electronic ones, extrapolated to no smearing, with no zero-point, thermal or entropy terms and no spin–orbit coupling. They hold for this slab and coverage, and the slab's size wasn't varied for this case.", "The face is one ideal slab, without steps, defects or impurities other than any that its description names, and it carries one such molecule in each cell.", "These are calculated steps on ideal slabs, and no forecast of whether or where a film grows, even where the methods agree. A rule that we built on such steps called 22 of 50 published cases of selective deposition rightly (44%), where always saying “no selectivity” gets 25.", "The SiO₂ slab isn't in its lowest form. The values here count from the slab as it was prepared, unless they say otherwise."], "doubts": ["This is one patch of 1.5 nm² of one glass, whose sites differ from each other and from other patches'. It has strained small rings, and hollows about 5 Å deep."], "binding": {"reference": "The binding counts from another form of the surface, 0.02 eV below the prepared one in r²SCAN+rVV10, which was met in this search, so that the surface's own rearrangement isn't taken for binding. “The surface alone” below is that form, whose levels and dipole can differ from the prepared one's.", "value": {"quantity": "adsorption energy, which is negative where it binds. With its sign turned it's the barrier to desorption, if none lies in the way of adsorption", "eV": {"r²SCAN+rVV10": -0.69, "HSE06-D3(BJ)": -0.81, "optB88-vdW": -0.84, "rev-vdW-DF2": -0.65, "ωB97M-V": -0.71}, "agreement": "The slab's 5 methods with dispersion agree on the sign, and span 0.19 eV, or 28% of r²SCAN+rVV10's value."}, "relaxed_poses_above_the_lowest_in_r²SCAN+rVV10_eV": "0.00, 0.07, 0.07, 0.07, 0.07, 0.09. These are the relaxations' own energies, before any search for a lower magnetic state.", "shortest_distances_Å": {"its C to the face's H": 2.2}, "states": {"the surface alone": {"bonded_neighbours_Å": {"H99": "O98 0.96"}, "bader_charges_e": {"H99": 0.62}, "gap_eV": {"r²SCAN+rVV10": 6.19, "HSE06-D3(BJ)": 7.32}, "band_edges_from_the_vacuum_eV": {"r²SCAN+rVV10": {"highest_filled": -7.93, "lowest_empty": -1.73}, "HSE06-D3(BJ)": {"highest_filled": -8.87, "lowest_empty": -1.55}}, "dipole_e_Å": -0.34}, "the free molecule": {"bonded_neighbours_Å": {"C102": "H107 1.08, C106 1.37, C103 1.42", "S105": "C104 1.71, C106 1.71", "C106": "H110 1.08, C102 1.37, S105 1.71"}, "bader_charges_e": {"C102": 0.01, "S105": 0.26, "C106": -0.24}, "homo_lumo_gap_eV": {"r²SCAN+rVV10": 4.88, "HSE06-D3(BJ)": 5.65}}, "the bound molecule": {"bonded_neighbours_Å": {"H99": "O98 0.97", "C102": "H107 1.08, C106 1.37, C103 1.42", "S105": "C106 1.71, C104 1.71", "C106": "H110 1.08, C102 1.37, S105 1.71"}, "bader_charges_e": {"H99": 0.62, "C102": -0.03, "S105": 0.29, "C106": -0.27, "sum over the atoms from the gas": 0.06}, "gap_eV": {"r²SCAN+rVV10": 4.73, "HSE06-D3(BJ)": 5.38}, "dipole_e_Å": -0.38}}, "vibrations": {"method": "r²SCAN+rVV10, harmonic, with imaginary wavenumbers written as negative", "moving_atoms": "C4H4S", "zero_point_energy_less_the_reactants_eV": 0.02, "wavenumbers_per_cm": [3236, 3228, 3211, 3190, 1521, 1433, 1383, 1273, 1102, 1095, 1059, 933, 891, 881, 856, 765, 750, 709, 621, 591, 473, 108, 78, 64, 47, 35, 28]}, "positions_Å": "O98 19.30 2.82 16.15; H99 18.40 2.97 16.48; C102 16.63 4.09 17.15; C103 16.83 5.15 16.22; C104 16.46 4.81 14.95; S105 15.87 3.20 14.88; C106 16.12 2.96 16.55; H107 16.84 4.16 18.21; H108 17.24 6.12 16.48; H109 16.50 5.41 14.06; H110 15.87 2.02 17.01"}, "rates": {"about": "Rates are by transition-state theory, from each named method's energies on r²SCAN+rVV10's structures, with a value for each temperature. The spread is the range of the methods' logarithms. rev-vdW-DF2 and optB88-vdW are close kin, so their agreement shows little. Gases are ideal, with their translation, rigid rotation, symmetry number and spin. Calculated vibrations are r²SCAN+rVV10's harmonic ones, of the whole molecule and of the surface's light atoms that it engages. A small imaginary one counts as real, and any under 50 cm⁻¹ is raised to that. Every site is taken to cover 0.2 nm², to match the calculated one, to ignore its neighbours and to trap each molecule that strikes it while it's empty. Desorption follows from that by detailed balance. “At once” marks a constant over kT/h, about 10¹³ s⁻¹, where this theory fails and no spread is given. Tunnelling, other conformers and a weakly bound molecule's free gliding are left out, so the spread isn't the whole error. These are single steps on an ideal face, and not rates of growth.", "celsius": [150, 250, 350, 450], "gas_pressure_Pa": 10, "log10_collisions_with_a_site_per_second": [4.4, 4.4, 4.4, 4.3], "the_whole_molecule": {"vibrations": "calculated", "entropy_of_adsorption_J_per_mol_K_at_250_C_and_1_bar": -146, "desorption": {"log10_prefactor_per_second_at_250_C": 15.8, "arrhenius_activation_energy_eV_at_250_C": {"r²SCAN+rVV10": 0.57, "rev-vdW-DF2": 0.54, "optB88-vdW": 0.72, "HSE06-D3(BJ)": 0.69, "ωB97M-V": 0.6}, "log10_rate_constant_per_second": {"r²SCAN+rVV10": [9.0, 10.3, 11.2, 11.8], "rev-vdW-DF2": [9.4, 10.7, 11.5, 12.0], "optB88-vdW": [7.2, 8.9, 10.0, 10.8], "HSE06-D3(BJ)": [7.6, 9.2, 10.2, 11.0], "ωB97M-V": [8.7, 10.1, 11.0, 11.6], "spread": [2.2, 1.8, 1.5, 1.2]}}, "log10_share_of_sites_taken_if_it_did_not_react": {"r²SCAN+rVV10": [-4.6, -5.9, -6.8, -7.5], "rev-vdW-DF2": [-5.0, -6.3, -7.1, -7.7], "optB88-vdW": [-2.8, -4.5, -5.6, -6.4], "HSE06-D3(BJ)": [-3.1, -4.8, -5.9, -6.6], "ωB97M-V": [-4.2, -5.7, -6.6, -7.3], "spread": [2.2, 1.8, 1.5, 1.3]}}}, "run_times": ["placing of the adsorbate's starts, by geometry alone: 3 s on 4 vCPUs (AMD EPYC).", "relaxations with a learned potential, and not DFT, 2 runs (110 atoms): 2 to 42 s each on one shared H100.", "anneals by molecular dynamics, and relaxations with a learned potential, and not DFT (110 atoms): 27 s on one shared H100.", "search for poses with the learned potential PET-MAD-S 1.6.0 and D3 (110 atoms): 2,175 s on 16 vCPUs (AMD EPYC).", "r²SCAN+rVV10 relaxation, with the learned potential PET-MAD choosing the steps, 8 runs (101 to 110 atoms): 36 to 90 s each on 16 vCPUs (AMD EPYC).", "r²SCAN+rVV10 single point, with a search for lower electronic states, 3 runs (101 to 110 atoms): 43 to 128 s each on 16 vCPUs (AMD EPYC).", "r²SCAN+rVV10 relaxation of a molecule in the DFT code, with the learned potential PET-MAD choosing the steps (9 atoms): 40 s on 8 vCPUs (Intel Xeon).", "r²SCAN+rVV10 single point of a molecule in the DFT code, with a search for lower electronic states (9 atoms): 29 s on 8 vCPUs (AMD EPYC).", "r²SCAN+rVV10 force constants by finite differences in the DFT code (110 atoms): 869 s on 16 vCPUs (AMD EPYC).", "r²SCAN+rVV10 force constants by finite differences in the DFT code (9 atoms): 503 s on 8 vCPUs (Intel Xeon).", "rev-vdW-DF2 single point, with a search for lower electronic states, 2 runs (101 to 110 atoms): 52 to 57 s each on 16 vCPUs (AMD EPYC).", "optB88-vdW single point, with a search for lower electronic states, 2 runs (101 to 110 atoms): 44 to 60 s each on 16 vCPUs (AMD EPYC).", "HSE06-D3(BJ) single point, with a search for lower electronic states, 2 runs (101 to 110 atoms): 17 to 20 s each on one H200.", "ωB97M-V single point, with a search for lower electronic states, 2 runs (101 to 110 atoms): 23 to 30 s each on one H200.", "rev-vdW-DF2 single point of a molecule in the DFT code, with a search for lower electronic states (9 atoms): 38 s on 8 vCPUs (Intel Xeon).", "optB88-vdW single point of a molecule in the DFT code, with a search for lower electronic states (9 atoms): 37 s on 8 vCPUs (Intel Xeon).", "HSE06-D3(BJ) single point of a molecule in the DFT code, with a search for lower electronic states (9 atoms): 62 s on 8 vCPUs (Intel Xeon).", "ωB97M-V single point of a molecule in the DFT code, with a search for lower electronic states (9 atoms): 159 s on 8 vCPUs (Intel Xeon)."]}